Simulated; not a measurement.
{"formula": "IrO2", "space_group": "P4_2/mnm", "property": "relaxed structure and ground state", "method": {"name": "PBE", "program": "dft", "in_general": "The crystal is relaxed with density functional theory in a plane-wave PAW code, using PBE, a GGA functional, with spin. DFT starts from a learned potential's guess (PET-MAD or PET-OMat) where that lies near the starting structure, and from the starting structure too where the guess goes far. A few collinear magnetic orders are tried wherever a moment survives, and the relaxation keeps the starting symmetry unless such an order lowers it. All this is at 0 K, for perfectly ordered crystals, without zero-point energy, spin–orbit coupling, a Hubbard U or long-range dispersion forces."}, "structure": {"cell": {"a": 4.529, "c": 3.18}, "sites": [["Ir", "2a", 0, 0, 0], ["O", "4f", 0.3085, 0.3085, 0]], "relaxed_in": "PBE", "starting_structure": "a measured one from the Crystallography Open Database", "before_relaxation": {"space_group": "P4_2/mnm", "cell": {"a": 4.505, "c": 3.159}, "sites": [["Ir", "2a", 0, 0, 0], ["O", "4f", 0.3077, 0.3077, 0]]}}, "values": {"volume_Å3_per_atom": 10.87, "density_g_per_cm3": 11.42, "formation_energy_eV_per_atom": -0.792, "band_gap_eV": 0.0, "magnetic_order": "none"}, "measured": ["Measured at an unlisted temperature: a = 4.505 Å and c = 3.159 Å (Bolzan et al., Acta Crystallographica B, 1997; COD 2101854). The relaxed volume is 1.7% larger. In the measured cell, the relaxed fractional coordinates put every atom within 0.01 Å of its measured place."], "notes_on_the_results": {"notes": ["Relaxed IrO₂: space group P4_2/mnm, 6 atoms in the primitive cell, 10.87 Å³ per atom, 11.42 g/cm³", "Neighbours: Ir has 6 O (2 at 1.98 and 4 at 2.01 Å) [IrO₆ octahedron, angles 75 to 105°]. O has 3 Ir (1 at 1.98 and 2 at 2.01 Å). The shortest Ir–Ir distance is 3.18 Å.", "Formation energy: −0.792 eV per atom, from fcc Ir (space group Fm-3m) and O₂ molecules.", "Magnetism: no moments. No lower state came from starting with parallel or opposed spins. The first, coarse run had moments, which died in the relaxation.", "Band gap (PBE): none, so it is a metal. The density of states at the Fermi level, averaged over about 0.1 eV, is 0.50 per eV per atom."]}, "run_times": {"this_calculation": ["PBE single point, 13 runs: from 3 s (6 atoms, 300 k-points, light settings) to 7 s (12 atoms, 160 k-points, spin-polarised, light settings) on 4 vCPUs, summing to 61 s.", "PBE relaxation, 2 runs (6 atoms, 588 k-points, spin-polarised, 6 steps): 7 to 12 s each on 4 vCPUs.", "PBE single point with band energies (6 atoms, 648 k-points, bands at 301 k-points): 4 s on 4 vCPUs (AMD EPYC).", "Together these used 5.6 vCPU-minutes."]}}